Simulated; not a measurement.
{"formula": "CuTiF6", "space_group": "P-1", "property": "band gap", "method": {"name": "HSE06, without phonons or spin–orbit coupling", "program": "dft", "known_error": "In our tests on 44 magnetic insulators of 3d metals, HSE06 missed the measured gap, mostly an edge of absorption, by 0.7 eV on average, and was usually too wide."}, "notes": ["Whether the gap is direct is judged in the zone of the magnetic cell, which is twice as large as the crystal's primitive cell and folds its bands.", "Excitations within a partly filled d shell can absorb light far below this gap.", "The remaining notes are on the crystal's structure and ground state.", "r²SCAN can choose the wrong magnetic order, or give one to a crystal that really has none."], "caution": "The crystal's structure or ground state is in some doubt; see the notes after the results.", "structure": {"cell": {"a": 4.99, "b": 5.098, "c": 5.292, "alpha": 62.46, "beta": 89.75, "gamma": 61.78}, "sites": [["Cu", "1a", 0, 0, 0], ["Ti", "1f", 0.5, 0, 0.5], ["F", "2i", 0.1446, 0.1122, 0.2496], ["F", "2i", 0.2476, 0.1194, 0.7429], ["F", "2i", 0.3985, 0.4529, 0.2724]], "relaxed_in": "r²SCAN", "starting_structure": "a calculated one from the Open Quantum Materials Database"}, "values": {"band_gap_eV": 4.52, "gap_type": "indirect, but nearly direct", "least_direct_gap_eV": 4.54, "sizes_of_the_largest_moments_within_atomic_spheres_μB": {"Cu": 0.85}}, "ground_state": {"method": "r²SCAN", "program": "dft", "energy_above_hull_meV_per_atom": 0, "band_gap_eV": 1.13, "magnetic_order": "antiferromagnetic"}, "notes_on_the_results": {"notes": ["The remaining notes are on the crystal's structure and ground state.", "The crystal's relaxation began in space group R-3 with 8 atoms in the primitive cell, and didn't keep that symmetry.", "Learned potentials relaxed some other structures of this formula and put them higher, and DFT didn't calculate them, so one may still be lower."]}, "run_times": {"this_property": ["HSE06 single point with band energies (16 atoms, 40 k-points, bands at 4 k-points, spin-polarised): 40 s on 16 vCPUs (AMD EPYC)."]}}